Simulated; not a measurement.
{"fragment": "RhCl(CO)2", "formula": "RhC2O2Cl", "covered_by": "C2H5*, 4 in the cell, or 4.0 a nm²", "face": "RhAl(110)", "about": "Part of a network of reactions for the thermal atomic layer deposition of RhAl on itself. The slab was cut from the crystal at rev-vdW-DF2's lattice (a = 2.990 Å), and is 6.4 Å thick, with its lowest 50% of atoms held and Al and Rh outermost. In rev-vdW-DF2 it had the lowest surface energy of 8 endings of 5 low-index faces that aren't polar, each in its smallest cell, at chemical potentials midway between those of the film's equilibria with its two neighbouring solids. In rev-vdW-DF2's tests of this slab with Cl, CO and an adatom, a finer k-mesh than the energies' moved an energy of adsorption by up to 0.04 eV (2.3%), a wider cell (where the site was the same) by 0.009 eV (0.5%), and more held layers by 0.06 eV (3.7%), where the percentages are of those energies' mean size.", "method": "Plane-wave PAW DFT in our DFT code. rev-vdW-DF2 made the structures and vibrations, from starts that learned potentials proposed, and r²SCAN+rVV10, optB88-vdW and RPBE are single points on those structures. optB88-vdW is close kin to rev-vdW-DF2, so their agreement shows little. RPBE has no dispersion, so it binds large fragments too weakly, to the slab and to each other. A star marks what is adsorbed. Energies are electronic, with no zero-point energy unless they say so. PET-MAD ran with D3 dispersion. The slab is Al32Rh32, with its lowest 32 atoms held, in a cell of 1.01 nm² by 25 Å, with a dipole correction. Its k-mesh is 2×2 shifted for structures and 3×3 for energies, which are extrapolated from a Gaussian smearing of 0.2 eV. Each energy had a search for lower electronic states. rev-vdW-DF2's also tested for a magnet, and the other methods have spin only where it found one. In a bond or a structure the slab's atoms are marked (s) and the layer's (l), and z is from the slab's highest atom under the layer alone. Atoms count as bonded within 1.22 times the sum of their covalent radii plus 0.1 Å, and hollows of different stacking aren't told apart. Wavenumbers are with the slab held still, so by the reduced mass the stretch of a bond to one of its atoms is too low, by up to about half where that atom is much the lighter. The layer is held still too, so the stretch of a heavy atom's bond to one of its light atoms can be several times too low. The layer's copies are spectators, and whatever the equation names is added to them. Every structure has that same count, which stay whole on the slab but are arranged anew, and its energy is taken against the layer alone, as its own search arranged it, which needn't be the lowest way. What is added can squeeze the spectators into the rest of a small cell, which can cost more than on a wide face at this coverage. Only a metal atom that is added, bare or in a complex, may bond to spectators, and not if one of its ligands is their like. Any other bond to one counts as another species, and so as another step. Whether such a layer would form, or last at a process's temperature, isn't tested here.", "the_layer_alone_in_rev-vdW-DF2": {"copies_by_their_bonds": {"C to 1 Rh": 4}}, "known_errors": ["Against 9 binding energies of H, O and small molecules on Ru, Rh and Ir, derived from measurements, the mean absolute error was 0.33 eV (29% of the mean size) in rev-vdW-DF2, 0.49 (43%) in r²SCAN+rVV10, 0.33 (29%) in optB88-vdW and 0.29 (25%) in RPBE. In rev-vdW-DF2, all of them were too strong. RPBE's error is mostly that of NH₃ and two alkanes, which it binds too weakly or not at all. In rev-vdW-DF2, 7 differences between them of over 0.2 eV (0.61 on average) were 25% off, and 100% had the right sign. So rev-vdW-DF2 missed our pass mark (0.2 eV and 25%, with differences under 50% off and 85% right in sign). Trends between faces are barely tested. No measured case had a halogen, a precursor or a large ligand, or was on Mo or a compound.", "In all 26 whole reactions that were checked against tabulated enthalpies (of metal halides, carbonyls and RuO₄), all four methods put the way from the gaseous precursor to the film too far uphill, by a mean 1.6 to 1.9 eV a molecule (47% to 57% of the mean size). Their spread doesn't show this error, and how it's shared among the steps is unknown.", "That check is of clean faces. Among spectators only two values were checked, water's binding among O on Ru and CO's barrier to burning among O on Rh (with 0.44 of a layer, against the measured 0.5), and the mean absolute error was 0.18 eV (20% of the mean size) in rev-vdW-DF2, 0.33 (37%) in r²SCAN+rVV10, 0.18 (21%) in optB88-vdW and 0.27 (30%) in RPBE. These are too few for a pass.", "A lower arrangement may exist. A fragment that is no step's reactant has seldom had such a start.", "Of 161 random states and tops on covered faces, a search twice as long from another seed found one lower by over 0.1 eV for 29 (18%), by 1.12 eV at most, and only a higher one for 25. It found one for 1 of the 2 that had none.", "In 14 random cases with no spin in the narrower cells, VASP's r²SCAN+rVV10 gave the saddles' heights over their two ends within 0.008 eV of this program's on average (1.0% of their mean size), and 0.04 eV at worst."], "search": "The learned potential PET-MAD relaxed 56 starts, and then 32 changes to the lowest. The starts brought the free molecule down onto the layer or into a hole in it, or took its poses from the clean face, so a lower form may lie behind a barrier. Some were set aside, as a spectator rose out of contact with the slab (4 starts); it broke up (4 starts). Another learned potential relaxed the lowest again. DFT relaxed 5 of the proposed structures.", "reaction": "RhCl(CO)2(g) → RhCl(CO)2*", "its_energy_eV": {"covered": {"rev-vdW-DF2": -3.04, "r²SCAN+rVV10": -3.52, "optB88-vdW": -3.0, "RPBE": -0.88, "range": "2.64 eV, 101% of their mean size (0.52 eV without RPBE)", "signs": "agree"}, "clean": {"rev-vdW-DF2": -3.34, "r²SCAN+rVV10": -3.7, "optB88-vdW": -3.29, "RPBE": -1.86}}, "rise_from_the_clean_face_eV": {"rev-vdW-DF2": 0.3, "r²SCAN+rVV10": 0.18, "optB88-vdW": 0.28, "RPBE": 0.99, "range": "0.81 eV, 185% of their mean size (0.12 eV without RPBE)", "signs": "agree"}, "entrance": "PET-MAD pressed the molecule through the layer onto the slab and lifted it off in several ways, and DFT relaxed only the highest point of the lowest one or two, with the height of its centre held and springs that keep its bonds from stretching far, which can raise it. A point whose layer then moved by over 0.8 Å is passed over, so the easiest way in may be lower. It lay 5.7 Å from the slab, and at -0.21 eV against the free molecule in rev-vdW-DF2. So no clear barrier over the gas was seen, but the potential may hide one further in. The layer moved by up to 0.3 Å in that relaxation, so a point further in may lie higher.", "in_rev-vdW-DF2": {"bonded": "Rh to 2 Al and 2 Rh; C to 1 Rh; Cl to 1 Rh", "bonded_on_the_clean_face": "Rh to 1 Al and 2 Rh; C to 1 Rh (×2); Cl to 1 Al and 1 Rh", "bonds_to_the_slab_Å": {"Rh1–Al(s)": [2.47, 2.61], "Rh1–Rh(s)": [2.8, 2.96], "C4–Rh(s)": [2.01], "Cl6–Rh(s)": [2.47]}, "own_bonds_Å": {"Rh1–C2": 1.91, "C2–O3": 1.15, "Rh1–C4": 2.01, "C4–O5": 1.19, "Rh1–Cl6": 2.42}, "bader_charge_e": -1.12, "bader_charges_e": {"Rh1": -0.24, "C2": 1.0, "O3": -1.1, "C4": 0.8, "O5": -1.12, "Cl6": -0.46}, "work_function_eV": {"the_layer_alone": 4.43, "with_it": 4.76}, "wavenumbers_cm-1": "53 69 86 104 112 128 137 175 235 254 332 367 387 417 420 512 1766 2008", "to_the_nearest_spectators_Å": ["Cl6–H(l) 2.50", "Cl6–H(l) 2.55", "Cl6–H(l) 2.75"], "structure_Å": "Rh1 0.00 0.00 1.97; C2 -0.67 -0.56 3.67; O3 -0.98 -0.83 4.74; C4 -1.36 1.48 2.03; O5 -1.78 2.13 2.93; Cl6 2.01 -1.26 2.47; Al(s) 1.08 1.27 -0.04; Al(s) -0.84 -1.35 0.07; Rh(s) 1.85 -1.23 0.01; Rh(s) -1.61 1.26 0.05; H(l) 3.06 -3.48 2.01; H(l) 4.15 0.11 2.32; H(l) 0.87 -3.75 2.31"}, "doubts": ["Some of these results are doubtful; see the notes after them."], "notes_on_the_results": {"doubts": ["In rev-vdW-DF2 2 of 5 starts of RhCl(CO)2* on the clean face didn't stay as they were. The lowest of those became Rh(CO)2* + Cl*, 0.73 eV below the given state, which may be short-lived.", "On PET-MAD 31 of 112 starts of RhCl(CO)2* on the clean face broke up, so it may split as it lands. Its state is only the lowest that stayed whole."]}, "run_times": ["a search for a fragment's layers with the learned potential PET-MAD (148 atoms): 6,263 s on 16 vCPUs (AMD EPYC).", "anneals by molecular dynamics, and relaxations with a learned potential, and not DFT (92 atoms): 161 s on one shared H100.", "relaxations with a learned potential, and not DFT, 2 runs (92 to 98 atoms): 2 s each on one shared H100.", "rev-vdW-DF2 relaxation of a slab in our DFT code, 9 runs (92 to 98 atoms): 83 to 350 s each on 16 vCPUs (AMD EPYC, Intel Xeon).", "rev-vdW-DF2 single point on a slab in our DFT code, with a search for lower electronic states, 7 runs (92 to 98 atoms): 28 to 397 s each on 16 vCPUs (AMD EPYC, Intel Xeon).", "a search for a fragment's poses with the learned potential PET-MAD (70 atoms): 886 s on 16 vCPUs (AMD EPYC).", "a search for a fragment's poses among spectators with the learned potential PET-MAD (98 atoms): 931 s on 16 vCPUs (Intel Xeon).", "r²SCAN+rVV10 single point on a slab in our DFT code, with a search for lower electronic states, 4 runs (92 to 98 atoms): 99 to 304 s each on 16 vCPUs (AMD EPYC, Intel Xeon).", "optB88-vdW single point on a slab in our DFT code, with a search for lower electronic states, 4 runs (92 to 98 atoms): 39 to 68 s each on 16 vCPUs (AMD EPYC, Intel Xeon).", "RPBE single point on a slab in our DFT code, with a search for lower electronic states, 4 runs (92 to 98 atoms): 25 to 55 s each on 16 vCPUs (AMD EPYC).", "rev-vdW-DF2 force constants of an adsorbate by finite differences in our DFT code (98 atoms): 406 s on 16 vCPUs (AMD EPYC).", "rev-vdW-DF2 relaxation with a molecule's height held in our DFT code, with the learned potential PET-MAD choosing the steps, 2 runs (98 atoms): 173 to 308 s each on 16 vCPUs (AMD EPYC, Intel Xeon)."]}